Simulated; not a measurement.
{"formula": "GaAl4P5", "space_group": "Imm2", "property": "point defect", "of": {"defect": "Gd on Ga's site"}, "method": {"name": "r²SCAN supercell at one k-point, searched from several starting structures in PBEsol, corrected for its size, and set against HSE06's band edges, with the 4f electrons of Gd held in the core, as many as Gd³⁺ has, but put in the valence for a final correction to the energy", "program": "VASP 6.6.1, with our DFT code for the band edges and the permittivity, and pydefect 0.10.1 for the correction", "known_error": "This sort of defect wasn't checked systematically, but donors' levels deeper than 0.1 eV were 0.4 eV from measured ones on average, and anion vacancies' 0.6 eV; any level at which the 4f shell of Gd gains or loses an electron is missing, and so is any charge that needs one; formation energies were 0.5 eV off for Schottky and Frenkel pairs, nearly all in halides, and a like calculation of neutral oxygen vacancies was 0.8 eV off. The correction for Gd's 4f electrons hasn't been checked against measurement."}, "notes": ["An electron that might trap itself beside it wasn't sought. Only the nearest neighbours are listed, so longer bonds may be left out.", "The remaining notes are on the crystal's structure and ground state.", "The gap in r²SCAN is typically 20 to 30% too narrow, by our tests."], "caution": "Some of these results are doubtful; see the notes after them.", "values": {"host_band_gap_eV": 2.27, "stable_charges": [0], "transition_levels": [], "formation_energy_with_fermi_level_at_valence_band_top_eV": {"0": 2.31}, "formation_energy_with_fermi_level_in_mid_gap_eV": 2.31, "growth_for_these_energies": {"favours_the_defect": "most", "chemical_potentials_from_elements_at_0_K_eV": {"Gd": -2.53, "Ga": 0.0}, "in_equilibrium_with": ["solid AlP from the Materials Project", "solid GdP from the Materials Project"]}}, "structure": {"cell": {"a": 3.873, "b": 19.354, "c": 5.471}, "sites": [["Ga", "2a", 0, 0, 0], ["Al", "4d", 0, 0.1998, 0.0002], ["Al", "4d", 0, 0.4002, 0], ["P", "2b", 0, 0.5, 0.7497], ["P", "4d", 0, 0.0999, 0.7497], ["P", "4d", 0, 0.3, 0.7502]], "relaxed_in": "r²SCAN", "starting_structure": "a guess, made by putting other elements into another crystal's structure, and relaxing or resizing it with learned potentials"}, "ground_state": {"method": "r²SCAN", "program": "our DFT code", "energy_above_hull_meV_per_atom": 2, "magnetic_order": "none"}, "notes_on_the_results": {"notes": ["Charges from +2 to −2 were calculated, in a supercell of 50 atoms whose images lie 9.5 Å apart. There, at one mean-value k-point, away from Γ, VASP relaxed 14 defect structures with PBEsol, and then, with r²SCAN, the best at each charge that the defect held. A relaxation stops, often at its first step in the second functional, once it is predicted to gain under 4 meV more in the first or 8 meV in the second, and that gain is counted. One that runs out of steps may have up to 50 meV left. The size correction (after Kumagai and Oba) uses a static permittivity of 9.9.", "Aligned by the mean electrostatic potential, HSE06's valence-band top lies 0.31 eV below r²SCAN's, and its conduction-band bottom 0.05 eV above r²SCAN's, whose gap is 1.91 eV with the supercell's settings. Unless it is said below, a deep level stays put while those edges move, so its depth changes by that edge's shift.", "The defect is neutral at every Fermi level, with no level in the gap.", "At a charge of 0, it has 4 P at 2.67 Å, where Ga had 4 P at 2.37 Å.", "These energies put the crystal 2 meV per atom above its competing phases of other formulas, which is within the functional's error, so it is taken as level with them, which narrows the chemical potentials' range or fixes them.", "The 4f electrons of Gd are held in the core, so any band edge, level or trapping that they would bring is left out. But the competing phases have those electrons in the valence. So VASP repeated the finished supercell that way at a charge of 0, with the atoms held and seven more unpaired electrons, and likewise the ferromagnetic metal. That moved the formation energy by +0.21 eV at 0, which the energies here include. The change at 0 is taken to hold at a charge of +2 too, where Gd's own state is much the same.", "With the Fermi level at the valence-band top, the formation energy is 3.56 eV at a charge of +2. By these runs that charge is never stable, and in a larger cell the defect may not keep it."]}, "run_times": {"this_property": ["Our DFT code, r²SCAN single point (10 atoms, 48 k-points): 7 s on 4 vCPUs (AMD EPYC).", "Our DFT code, HSE06 single point with band energies (10 atoms, 64 k-points, bands at 2 k-points): 63 s on 16 vCPUs (AMD EPYC).", "Our DFT code, r²SCAN single point with band energies (10 atoms, 144 k-points, bands at 4 k-points): 11 s on 4 vCPUs (AMD EPYC).", "Our DFT code, r²SCAN DFPT Γ-point phonons, permittivity and Born charges with their ground state (10 atoms, 80 k-points, further k-points of its own for the field's response): 35 s on 16 vCPUs (AMD EPYC).", "pydefect, finite-size charge corrections, 15 runs: 2 s each on 4 vCPUs (Intel Xeon), summing to 30 s.", "Its runs, timed or not, include those on the perfect crystal, and any on an element, but not those behind its hull of competing phases."]}}